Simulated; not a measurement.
{"formula": "SmFeSi", "space_group": "P4/nmm", "property": "Bader charges", "method": {"name": "r²SCAN, with Bader's analysis of the density", "program": "our DFT code", "known_error": "In our tests on ten compounds of lanthanides with 4f in the core, our DFT code's charge on the lanthanide was 0.03 to 0.08 e higher than VASP's, and no other element's differed by more."}, "notes": ["A Bader charge is not an oxidation state: in a salt it's usually smaller, and in an alloy it also counts how the atoms share the space.", "Our own script averages the atoms' charges, and gives any maximum of the density on a bond between two like atoms of a non-metal or metalloid to those atoms.", "Electrons between the atoms, as in an electride, count as an atom's unless the density has a maximum there.", "The remaining notes are on the crystal's structure and ground state.", "Sm is calculated as trivalent, with its 4f electrons held in the core, so their moment and levels are left out. Its PAW file is pslibrary's, regenerated with an added f projector that was set by agreement with VASP.", "r²SCAN puts the magnetic metals Cr, Fe and Co too low in energy beside many of their compounds, so one that has been made can seem unstable, most of all where that element is among its competing phases.", "r²SCAN can give a metal moments that are too large, or that the real one lacks, and can choose the wrong order."], "caution": "The crystal's structure or ground state is in some doubt; see the notes after the results.", "structure": {"origin_choice": 2, "cell": {"a": 4.124, "c": 6.71}, "sites": [["Sm", "2c", 0.25, 0.25, 0.3228], ["Fe", "2a", 0.75, 0.25, 0], ["Si", "2c", 0.25, 0.25, 0.8117]], "relaxed_in": "r²SCAN", "starting_structure": "a calculated one from the Materials Project"}, "values": {"mean_charges_e": {"Sm": 1.31, "Fe": -0.14, "Si": -1.18}, "mean_basin_volumes_Å3": {"Sm": 20.7, "Fe": 13.5, "Si": 22.8}}, "ground_state": {"method": "r²SCAN", "program": "our DFT code", "energy_above_hull_meV_per_atom": 62, "magnetic_order_without_4f_moments": "antiferromagnetic"}, "notes_on_the_results": {"notes": ["The remaining notes are on the crystal's structure and ground state.", "In its magnetic order, a distortion strains the crystal by up to 0.7%, which is averaged out in the structure that is given."]}, "run_times": {"this_property": ["Our DFT code, r²SCAN single point with Bader charges (12 atoms, 360 k-points, spin-polarised): 42 s on 16 vCPUs (AMD EPYC)."]}}